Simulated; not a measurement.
{"formula": "NaCaSiO3(OH)", "space_group": "P2_1", "property": "point defect", "of": {"defect": "Li on Ca's site"}, "method": {"name": "r²SCAN supercell at one k-point, searched from several starting structures in PBEsol, corrected for its size, and set against HSE06's band edges", "program": "VASP 6.6.1, with our DFT code for the band edges and the permittivity, and pydefect 0.10.1 for the correction", "known_error": "Twenty-four acceptors' levels were 0.26 eV from measured ones on average, and mostly too deep, and localised holes were up to 0.8 eV too deep; formation energies were 0.5 eV off for Schottky and Frenkel pairs, nearly all in halides, and a like calculation of neutral oxygen vacancies was 0.8 eV off."}, "notes": ["Charges from +1 to −1 were calculated, in a supercell of 96 atoms whose images lie 9.8 Å apart. There, at one mean-value k-point, away from Γ, VASP relaxed eight defect structures with PBEsol, and then, with r²SCAN, the best at each charge that the defect held. A relaxation stops, often at its first step in the second functional, once it is predicted to gain under 4 meV more in the first or 8 meV in the second, and that gain is counted. One that runs out of steps may have up to 50 meV left. The size correction (after Kumagai and Oba) uses a static permittivity of 6.8 to 12.1 by axis.", "The remaining notes are on the crystal's structure and ground state.", "The gap in r²SCAN is typically 20 to 30% too narrow, by our tests."], "caution": "Some of these results are doubtful; see the notes after them.", "structure": {"cell": {"a": 5.4, "b": 7.033, "c": 5.453, "beta": 116.46}, "sites": [["Na", "2a", 0.1376, 0, 0.2572], ["Ca", "2a", 0.504, 0.2516, -0.007], ["H", "2a", 0.4603, 0.268, 0.4639], ["Si", "2a", 0.1566, 0.5116, 0.3737], ["O", "2a", 0.1755, 0.0024, 0.802], ["O", "2a", 0.2651, 0.5047, 0.7032], ["O", "2a", 0.2885, 0.6928, 0.2884], ["O", "2a", 0.2888, 0.315, 0.2948]], "relaxed_in": "r²SCAN", "starting_structure": "a measured one from the Crystallography Open Database"}, "values": {"host_band_gap_eV": 6.29, "stable_charges": [0, -1], "further_charges_may_be_stable": true, "transition_levels": [{"charges": "0/-1", "above_valence_band_eV": 1.95, "below_conduction_band_eV": 4.35, "kind": "hole localised at the defect"}], "formation_energy_with_fermi_level_at_valence_band_top_eV": {"0": 1.69, "-1": 3.64}, "formation_energy_with_fermi_level_in_mid_gap_eV": 0.49, "growth_for_these_energies": {"favours_the_defect": "most", "chemical_potentials_from_elements_at_0_K_eV": {"Li": -2.93, "Ca": -5.95}, "in_equilibrium_with": ["O₂ gas at 1000 K and 1 bar", "solid Na₂SiO₃ from the Materials Project", "solid Na₃SiO₃(OH)·5H₂O from the Materials Project", "solid Li₂SiO₃ from the Materials Project", "solid NaCa₂Si₃O₈(OH) from the Materials Project"]}, "unpaired_electrons": {"0": 1, "-1": 0}, "capture_of_a_carrier": {"charge_before": 0, "captures": "electron", "zero_phonon_line_eV": 4.35, "relaxation_energy_eV": 1.39, "mean_phonon_energy_meV": 77, "huang_rhys_factor": 18.1, "classical_barrier_to_nonradiative_capture_eV": 1.57, "emission_peak_if_radiative_eV": 2.96, "emission_width_at_300_K_eV": 0.81}}, "ground_state": {"method": "r²SCAN", "program": "our DFT code", "energy_above_hull_meV_per_atom": 0, "magnetic_order": "none"}, "notes_on_the_results": {"notes": ["Aligned by the mean electrostatic potential, HSE06's valence-band top lies 0.78 eV below r²SCAN's, and its conduction-band bottom 0.26 eV above r²SCAN's, whose gap is 5.25 eV with the supercell's settings. Unless it is said below, a deep level stays put while those edges move, so its depth changes by that edge's shift.", "At the level (0/−1) the hole is localised on a single O (one with 1 Ca, 1 Li, 1 Na and 1 Si neighbours). Its energy is taken from the orbital that it empties, in the distorted cell with that orbital filled, since r²SCAN would spread it out, and moves with the valence-band top from r²SCAN to HSE06. It isn't known whether the defect can turn positive, since no starting structure put a second hole into the first one's distortion.", "At a charge of −1, it has 5 O at 2.09 to 2.55 Å and 2 H at 2.49 to 2.75 Å, where Ca had 6 O at 2.31 to 2.44 Å and 2 H at 2.68 to 2.79 Å (of which 1 O is now 2.76 Å away), and lies 0.3 Å off the site. At a charge of 0 the defect has the localised hole. 66% of its orbital is on one O, with 25% on another O nearby. The first O's bond to Si, of 1.62 Å, lengthens by 0.05 Å, its bond to Na, of 2.24 Å, hardly changes, its bond to Li, of 2.24 Å, lengthens by 0.53 Å, and its bond to Ca, of 2.30 Å, lengthens by 0.14 Å. The O moves 0.25 Å relative to those neighbours. Another bond of 1.16 Å, between one H and one O, lengthens by 0.34 Å.", "At a charge of 0 the defect can capture an electron from the conduction-band bottom, which frees 4.35 eV. The atoms then move, by 2.9 amu^½ Å in mass-weighted distance, and give 1.39 eV to phonons, so the emission peaks at 2.96 eV. Of that relaxation, 0.46 eV is the correction for the cell's size, mostly for the ions' polarisation beyond it. The motion and its forces are only those within the cell. By the forces that set off that motion, the phonons' mean energy is 77 meV, and so the Huang–Rhys factor is 18. That makes the band 0.77 eV wide at half its height in the cold, and 0.81 eV at 300 K. The two states' parabolas cross 1.6 eV up, which is the classical barrier to capture without light. Any error in HSE06's gap passes into these energies. Stiff modes rule the phonons' mean energy, so the Huang–Rhys factor is a lower bound. In our tests in GaN, this method's emission peaks were 0.15 to 0.9 eV too low.", "By this method a hole also traps itself in the perfect crystal, by 1.17 eV, so no more than the rest of its depth binds it to the defect.", "H₂ and O₂ are taken as no richer than at 1000 K and 1 bar, and all else is at 0 K. With the Fermi level less than 2.66 eV below the conduction-band bottom its energy is below zero, so it would form until it had pushed the Fermi level back.", "Only the nearest neighbours are listed, so longer bonds may be left out. HSE06 often makes so wide a gap too narrow, by a few tenths of an eV or, in the widest, by over 2 eV, so levels may lie further from one edge or both than is given, and one just inside the true gap may be missed. The edges' error also passes into the formation energies of charged states, and of those with a shallow or localised carrier."]}, "run_times": {"this_property": ["Our DFT code, r²SCAN single point (16 atoms, 48 k-points): 11 s on 4 vCPUs (Intel Xeon Platinum 8488C).", "Our DFT code, HSE06 single point with band energies (16 atoms, 32 k-points, bands at 1 k-point): 38 s on 16 vCPUs (AMD EPYC).", "Our DFT code, r²SCAN single point with band energies (16 atoms, 96 k-points, bands at 4 k-points): 22 s on 4 vCPUs (AMD EPYC).", "Our DFT code, r²SCAN DFPT Γ-point phonons, permittivity and Born charges with their ground state (16 atoms, 48 k-points, further k-points of its own for the field's response): 29 s on 16 vCPUs (AMD EPYC).", "pydefect, finite-size charge corrections, 20 runs: 2 to 5 s each on 4 vCPUs, summing to 58 s.", "Its runs, timed or not, include those on the perfect crystal, and any on an element, but not those behind its hull of competing phases."]}}